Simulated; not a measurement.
{"series": "Capture at the (0/-1) level of Cu_i in α-quartz SiO₂, alone and with a neighbouring defect", "what_changes": "the neighbour", "about": "These values are gathered from the members' own records, and the series may have further members that aren't given here. A pair of members is compared in the methods that have both. The methods disagree on it if two put it in opposite orders, each by more than any stated margin, and it's otherwise too close to tell if one is within that margin. Signs are counted likewise. A percentage is null where the mean size is within the margin. Agreement between methods doesn't show that they're right.", "quantities": [{"quantity": "the level above the valence band, in eV", "methods_and_checks": ["DFT, in supercells of 120 to 224 sites, with the screened hybrid HSE06, r²SCAN with 1/ε∞ of exact exchange (DD-r²SCAN), the middle-range hybrid HISS and plain r²SCAN. Each has its own band edges and its own curves, along the line between the two charges' minima. A small v is a vacancy. HSE06's levels passed their lab check, missing 55 measured ones, mostly in Si, Ge and GaN, by 0.13 eV on average (10% of the gap), while HISS's and r²SCAN's failed it. HSE06's differences within a host missed by 0.14 eV, nearly their own mean size, its only three in oxides were about 0.4 eV too shallow, and no gate oxide or silicon nitride was checked."], "members": [{"member": "B_Si–Cu_i", "note": "-1 is never the stable charge. Its own record has further notes.", "HSE06": 7.15, "HISS": 8.12, "r²SCAN": 6.08}, {"member": "N_O–Cu_i", "note": "-1 is never the stable charge. Its own record has further notes.", "HSE06": 7.45, "DD-r²SCAN": 9.37, "HISS": 8.4, "r²SCAN": 6.42}, {"member": "Mg_Si–Cu_i", "note": "Its own record has further notes.", "HSE06": 3.99, "DD-r²SCAN": 6.13, "HISS": 4.63, "r²SCAN": 3.14}, {"member": "Ga_Si–Cu_i", "note": "-1 is never the stable charge. Its own record has further notes.", "HSE06": 7.52, "HISS": 8.5, "r²SCAN": 6.45}], "agreement": {"margin": 0.03, "all methods": {"on_each_member's_sign": {"agree": 4, "disagree": 0}, "on_each_pair's_order": {"agree": 5, "disagree": 0, "too_close_to_tell": 1}}, "HISS against HSE06": {"on_each_member's_sign": {"agree": 4, "disagree": 0}, "on_each_pair's_order": {"agree": 6, "disagree": 0}, "mean_difference": 0.885, "mean_absolute_difference_as_percent_of_the_mean_size": 13.6, "mean_absolute_difference_in_changes_between_members_as_percent_of_their_mean_size": 9.6}, "r²SCAN against HSE06": {"on_each_member's_sign": {"agree": 4, "disagree": 0}, "on_each_pair's_order": {"agree": 5, "disagree": 0, "too_close_to_tell": 1}, "mean_difference": -1.0, "mean_absolute_difference_as_percent_of_the_mean_size": 15.4, "mean_absolute_difference_in_changes_between_members_as_percent_of_their_mean_size": 6.4}, "DD-r²SCAN against HSE06": {"on_each_member's_sign": {"agree": 2, "disagree": 0}, "on_each_pair's_order": {"agree": 1, "disagree": 0}, "mean_difference": 2.03, "mean_absolute_difference_as_percent_of_the_mean_size": 35.5, "mean_absolute_difference_in_changes_between_members_as_percent_of_their_mean_size": 6.4}}}, {"quantity": "the mean of the two charges' relaxation energies, in eV", "methods_and_checks": ["DFT, in supercells of 120 to 224 sites, with the screened hybrid HSE06, r²SCAN with 1/ε∞ of exact exchange (DD-r²SCAN), the middle-range hybrid HISS and plain r²SCAN. Each has its own band edges and its own curves, along the line between the two charges' minima. A small v is a vacancy. These missed their lab check: 20 in HSE06, mostly in GaN, were too large by 0.17 eV on average (53% of their mean), as an offset and not a factor, though changes within a host were good to 28%."], "members": [{"member": "B_Si–Cu_i", "note": "-1 is never the stable charge. Its own record has further notes. HSE06's, HISS's and r²SCAN's rest on an extended curve."}, {"member": "N_O–Cu_i", "note": "-1 is never the stable charge. Its own record has further notes. HSE06's, DD-r²SCAN's, HISS's and r²SCAN's rest on an extended curve."}, {"member": "Mg_Si–Cu_i", "note": "Its own record has further notes.", "HSE06": 1.21, "DD-r²SCAN": 1.33, "HISS": 1.29, "r²SCAN": 1.09}, {"member": "Ga_Si–Cu_i", "note": "-1 is never the stable charge. Its own record has further notes. HSE06's, HISS's and r²SCAN's rest on an extended curve."}]}, {"quantity": "the classical barrier to capturing an electron, in eV, where the level is in the gap and the curves give one under 2.5", "methods_and_checks": ["DFT, in supercells of 120 to 224 sites, with the screened hybrid HSE06, r²SCAN with 1/ε∞ of exact exchange (DD-r²SCAN), the middle-range hybrid HISS and plain r²SCAN. Each has its own band edges and its own curves, along the line between the two charges' minima. A small v is a vacancy. These missed their lab check: half of 16 in HSE06 were 0.12 to 2.3 eV where the measured activation energy is under 0.09, so a high one doesn't show that the real capture is slow."], "members": [{"member": "B_Si–Cu_i", "note": "-1 is never the stable charge. Its own record has further notes. HSE06's, HISS's and r²SCAN's rest on an extended curve."}, {"member": "N_O–Cu_i", "note": "-1 is never the stable charge. Its own record has further notes. HSE06's, DD-r²SCAN's, HISS's and r²SCAN's rest on an extended curve."}, {"member": "Mg_Si–Cu_i", "note": "Its own record has further notes."}, {"member": "Ga_Si–Cu_i", "note": "-1 is never the stable charge. Its own record has further notes. HSE06's, HISS's and r²SCAN's rest on an extended curve."}]}]}